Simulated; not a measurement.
{"step": "Zn(C2H5)2* + MoOF4* → Zn(C2H5)2F* + MoOF3*", "face": "Mo(110)", "about": "Part of a network of reactions for the thermal atomic layer deposition of Mo on itself. The slab was cut from the crystal at rev-vdW-DF2's lattice (a = 3.149 Å), and is 6.7 Å thick, with its lowest 50% of atoms held. In rev-vdW-DF2's tests of this slab with Cl, CO and an adatom, a finer k-mesh than the energies' moved an energy of adsorption by up to 0.03 eV (1.5%), a wider cell (where the site was the same) by 0.02 eV (0.8%), and more held layers by 0.02 eV (0.9%), where the percentages are of those energies' mean size. ", "method": "Plane-wave PAW DFT in our DFT code. rev-vdW-DF2 made the structures and vibrations, from starts that learned potentials proposed, and r²SCAN+rVV10, optB88-vdW and RPBE are single points on those structures. optB88-vdW is close kin to rev-vdW-DF2, so their agreement shows little, and RPBE has no dispersion, so it binds large fragments too weakly. A star marks what is adsorbed. Each fragment is alone in its cell on a clean face, where a film that grows is crowded and rough. Energies are electronic, with no zero-point energy unless they say so. The slab is Mo100, with its lowest 50 atoms held, in a cell of 1.75 nm² by 25 Å, with a dipole correction. Its k-mesh is 2×2 shifted for structures and 3×3 for energies, which are extrapolated from a Gaussian smearing of 0.2 eV. Each energy had a search for lower electronic states. rev-vdW-DF2's also tested for a magnet, and the other methods have spin only where it found one. Wavenumbers are with the slab held still, so by the reduced mass the stretch of a bond to one of its atoms is too low, by up to about half where that atom is much the lighter. Reactants and products are each at their lowest found, and apart, from runs that aren't among those timed here. For a metal complex that any cycle doses, a whole silane, H2, O2, O3 and N2O, that is only among the forms in which it lands from the gas. Atoms count as bonded within 1.22 times the sum of their covalent radii plus 0.1 Å, and hollows of different stacking aren't told apart.", "search": "The learned potential PET-MAD began 36 scans and 80 guesses with the bonds half made, and refined the lowest, which it also tried at 24 other places. Another learned potential climbed from 32 copies of the lowest tops. DFT tried 3 of the lowest paths, and a lower one may exist. Moves between sites and conformers are taken to be faster than the step. One calculator jumped between all these structures, which is the likely cause of any warning on its trajectory's energy.", "known_errors": ["Against 15 barriers of small molecules on Ru, Rh, Ir and NiAl, derived from measurements (three are those of functionals that match molecular beams, one of them RPBE), the mean absolute error was 0.41 eV (46% of the mean size) in rev-vdW-DF2, 0.50 (55%) in r²SCAN+rVV10, 0.35 (39%) in optB88-vdW and 0.16 (18%) in RPBE. On average rev-vdW-DF2 put the 7 from the gas 0.56 eV (77%) too low, the 5 splittings on the surface 0.29 eV (31%) too low and the 3 recombinations 0.28 eV (22%) too high. In rev-vdW-DF2, 29 differences between them of over 0.2 eV (0.87 on average) were 58% off, and 86% had the right sign. So rev-vdW-DF2 missed our pass mark (0.2 eV and 25%, with differences under 50% off and 85% right in sign). RPBE met it. Trends between faces are barely tested. No measured case had a halogen, a precursor or a large ligand, or was on Mo or a silicide.", "In all 26 whole reactions that were checked against tabulated enthalpies (of metal halides, carbonyls and RuO₄), all four methods put the way from the gaseous precursor to the film too far uphill, by a mean 1.6 to 1.9 eV a molecule (47% to 57% of the mean size). Their spread doesn't show this error, and how it's shared among the steps is unknown.", "A random 162 steps were searched again on PET-MAD alone, about three times as hard and from another seed. In rev-vdW-DF2 its top was over 0.1 eV lower (about 14% of a typical barrier) in 24, and that much higher in 11. Only 10 of the lower ones were converged saddles that lead to the products, and those were at most 0.5 eV lower.", "As a test of the program alone, VASP made r²SCAN+rVV10 single points on the same structures for 1099 steps of smaller fragments without spin. Its barriers differed from our DFT code's by a mean 0.004 eV (0.6% of their mean size), and by at most 0.03."], "outcome": "The top is a saddle that was converged on DFT's forces, with a negative curvature along its mode. DFT relaxations from its two sides gave the structures before and after it. Those could stop at 0.05 eV/Å, so either may be a shelf and no true minimum.", "top_above_the_reactants_eV": {"rev-vdW-DF2": 0.28, "r²SCAN+rVV10": 0.29, "optB88-vdW": 0.3, "RPBE": 0.61, "range": "0.33 eV, 89% of their mean size (0.02 eV without RPBE)"}, "reaction_energy_eV": {"rev-vdW-DF2": -0.38, "r²SCAN+rVV10": -0.35, "optB88-vdW": -0.36, "RPBE": -0.41, "range": "0.06 eV, 16% of their mean size (0.03 eV without RPBE)", "signs": "agree"}, "rates": {"about": "By transition-state theory, at kT/h over the highest in free energy of the top and the two sides, with no tunnelling, diffusion or count of equivalent paths. Where two fragments meet, a constant is per site, and is to be multiplied by both coverages. The adsorbate's atoms vibrate harmonically on a rigid slab, with imaginary modes and those under 50 cm⁻¹ raised to that, which understates the entropy of what is loosely bound.", "°C": [200, 300, 400], "forward": {"rev-vdW-DF2_zero_point_change_to_the_top_eV": -0.07, "rev-vdW-DF2_prefactor_over_the_top_at_300_°C_per_s": "4.4e+12", "log10_rate_constant_per_s": {"rev-vdW-DF2": [10.4, 10.8, 11.1], "r²SCAN+rVV10": [10.2, 10.7, 11.0], "optB88-vdW": [10.1, 10.6, 10.9], "RPBE": [6.8, 7.9, 8.6], "range": [3.6, 2.9, 2.5], "range_without_RPBE": [0.3, 0.2, 0.2]}}, "backward": {"rev-vdW-DF2_zero_point_change_to_the_top_eV": -0.02, "rev-vdW-DF2_prefactor_over_the_top_at_300_°C_per_s": "1.4e+12", "log10_rate_constant_per_s": {"rev-vdW-DF2": [5.3, 6.6, 7.4], "r²SCAN+rVV10": [5.5, 6.7, 7.5], "optB88-vdW": [5.3, 6.5, 7.3], "RPBE": [1.5, 3.4, 4.7], "range": [4.0, 3.3, 2.8], "range_without_RPBE": [0.2, 0.2, 0.2]}}}, "in_rev-vdW-DF2": {"apart": {"Zn(C2H5)2*": "Zn to 4 Mo; C to 1 Mo; H to 1 Mo", "MoOF4*": "Mo to 4 Mo; F to 1 Mo (×3); O to 3 Mo", "MoOF3*": "Mo to 4 Mo; F to 1 Mo (×2); O to 1 Mo", "Zn(C2H5)2F*": "Zn to 3 Mo; C to 1 Mo (×2); F to 1 Mo"}, "along_the_path": {"before": {"eV_against_the_top_on_the_structures_mesh": -0.37, "parting_Mo16–F20_Å": 2.03, "forming_Zn1–F20_Å": 2.72, "bonded": "Zn to 4 Mo; C to 1 Mo (×2); Mo to 4 Mo; F to 1 Mo (×3); O to 3 Mo"}, "top": {"eV_against_the_top_on_the_structures_mesh": 0.0, "parting_Mo16–F20_Å": 2.76, "forming_Zn1–F20_Å": 2.33, "bonded": "Zn to 4 Mo; C to 1 Mo (×2); Mo to 4 Mo; F to 1 Mo (×3); O to 3 Mo"}, "after": {"eV_against_the_top_on_the_structures_mesh": -0.01, "parting_Mo16–F20_Å": 3.05, "forming_Zn1–F20_Å": 2.25, "bonded": "Zn to 4 Mo; C to 1 Mo (×2); Mo to 4 Mo; F to 1 Mo (×3); O to 3 Mo"}}, "at_the_top": {"bonds_to_the_slab_Å": {"Zn1–Mo(s)": [2.66, 2.67, 3.0, 3.15], "C2–Mo(s)": [2.69], "C9–Mo(s)": [2.62], "Mo16–Mo(s)": [2.45, 2.77, 2.88, 3.04], "F17–Mo(s)": [2.12], "F19–Mo(s)": [2.18], "F20–Mo(s)": [2.08], "O21–Mo(s)": [2.08, 2.1, 2.16]}, "own_bonds_Å": {"Zn1–C2": 2.02, "C2–C5": 1.52, "Zn1–C9": 2.02, "C9–C12": 1.52, "Mo16–F17": 2.03, "Mo16–F18": 1.9, "Mo16–F19": 2.06, "Mo16–O21": 2.17}, "bader_charge_e": -2.47, "bader_charges_e": {"Zn1": 0.57, "C2": -0.35, "C5": 0.03, "C9": -0.37, "C12": 0.04, "Mo16": 1.45, "F17": -0.67, "F18": -0.63, "F19": -0.67, "F20": -0.71, "O21": -1.08}, "work_function_eV": {"clean": 4.84, "with_it": 4.66}, "d_band_centre_of_the_bonded_atoms_when_clean_eV": -0.2, "largest_move_of_a_slab_atom_Å": 0.27, "wavenumbers_cm-1": "61i 47 54 63 74 81 89 90 100 113 118 129 153 165 176 180 198 200 216 229 243 257 260 319 346 378 393 403 407 433 456 470 489 490 593 856 869 924 928 998 1007 1118 1134 1165 1176 1331 1335 1343 1355 1381 1389 1423 1426 2673 2691 2716 2803 2917 2922 2939 2943 2985 2990", "structure_Å": "Zn1 0.00 0.00 2.18; C2 1.20 1.54 2.70; H3 0.58 1.74 3.60; H4 1.07 2.49 2.13; C5 2.66 1.33 3.07; H6 3.15 2.24 3.43; H7 2.78 0.54 3.83; H8 3.29 0.94 2.22; C9 -1.24 -1.51 2.71; H10 -1.71 -0.88 3.49; H11 -2.13 -1.80 2.09; C12 -0.60 -2.77 3.29; H13 -1.33 -3.38 3.86; H14 -0.18 -3.43 2.50; H15 0.24 -2.54 3.96; Mo16 -4.29 2.44 2.05; F17 -2.96 3.96 2.18; F18 -5.45 1.43 3.17; F19 -5.57 4.02 2.37; F20 -1.66 1.63 2.29; O21 -3.68 0.48 1.35; Mo(s) -1.08 -1.27 0.10; Mo(s) -2.06 1.41 0.26; Mo(s) 1.62 -1.21 -0.03; Mo(s) 0.73 1.43 0.06; Mo(s) -5.69 3.95 0.20; Mo(s) -4.88 1.38 -0.09; Mo(s) -2.93 4.01 0.06; Mo(s) -3.86 -1.18 0.06"}}, "notes": ["Whatever has over nine atoms other than H is in a wider cell than the rest. Each energy is taken against its own cell's clean slab."], "run_times": ["a search for a fragment's poses with the learned potential PET-MAD (115 atoms): 2,025 s on 16 vCPUs (Intel Xeon).", "a search for a step's saddles with the learned potential PET-MAD (121 atoms): 4,159 s on 16 vCPUs (AMD EPYC).", "rev-vdW-DF2 search for a saddle and its ends in our DFT code, with the learned potential PET-MAD choosing the steps, 2 runs (121 atoms): 4,144 to 4,310 s each on 16 vCPUs (Intel Xeon).", "rev-vdW-DF2 relaxation of a slab in our DFT code (100 atoms): 112 s on 16 vCPUs (AMD EPYC).", "rev-vdW-DF2 single point on a slab in our DFT code, with a search for lower electronic states, 2 runs (100 atoms): 64 to 610 s each on 16 vCPUs (AMD EPYC).", "r²SCAN+rVV10 single point on a slab in our DFT code, with a search for lower electronic states, 2 runs (100 to 121 atoms): 253 to 317 s each on 16 vCPUs (AMD EPYC).", "optB88-vdW single point on a slab in our DFT code, with a search for lower electronic states, 2 runs (100 to 121 atoms): 78 to 354 s each on 16 vCPUs (AMD EPYC, Intel Xeon).", "RPBE single point on a slab in our DFT code, with a search for lower electronic states, 2 runs (100 to 121 atoms): 63 to 340 s each on 16 vCPUs (AMD EPYC, Intel Xeon).", "searches for saddles and their ends with a learned potential, and not DFT (121 atoms): 24 s on one shared H100.", "a run of our DFT code that needed more memory (121 atoms): 625 s on 16 vCPUs (Intel Xeon).", "rev-vdW-DF2 single point on a slab in our DFT code, with a search for lower electronic states (121 atoms): 357 s on 32 vCPUs (Intel Xeon).", "rev-vdW-DF2 force constants of an adsorbate by finite differences in our DFT code, 4 runs (121 atoms): 1,216 to 1,431 s each on 16 vCPUs (AMD EPYC, Intel Xeon)."]}